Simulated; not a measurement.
{"film": "Mo", "face": "Mo(111)", "precursor": "MoCl4", "co_reactants": ["CH3OH"], "about": "A calculated cycle of thermal atomic layer deposition (ALD), in growth on one face of the film itself, so it says nothing of nucleation on another material. Its values are calculated, and use a measurement only where they say so. The precursor and the process may never have been tried, and volatility wasn't calculated. * marks an adsorbed species, (g) a gas and (s) a solid. Formulas show which atoms are joined, and no multiple bonds.", "caveat": "In rev-vdW-DF2's tests of this slab with Cl, CO and an adatom, a finer k-mesh than the energies' moved an energy of adsorption by up to 0.03 eV (1.5%), a wider cell (where the site was the same) by 0.010 eV (0.6%), and more held layers by 0.06 eV (3.7%), where the percentages are of those energies' mean size.", "series": ["Thermal ALD on Mo(111) with CH3OH, in which the metal's precursor changes", "Thermal ALD on Mo(111) from MoCl4, in which the co-reactant changes", "Thermal ALD from MoCl4 and CH3OH, in which the film or its face changes"], "conditions": "MoCl4 at 10 Pa for 2 s, then CH3OH at 100 Pa for 10 s, each followed by 5 s in vacuum. Single MoCl4 units are in equilibrium with larger molecules, which are taken to land as such units with no barrier.", "method": {"slab": "The slab was cut from the crystal at rev-vdW-DF2's lattice (a = 3.149 Å), and is 9.7 Å thick, with its lowest 50% of atoms held. In rev-vdW-DF2 its surface energy is 8% above that of the lowest face that was tried, (110).", "dft": "Plane-wave PAW DFT in our DFT code. Each adsorbed fragment and each step was calculated alone on a slab about 11 to 14 Å wide. Learned potentials proposed poses and paths, and rev-vdW-DF2 gave the structures and the adsorbates' harmonic vibrations. r²SCAN+rVV10, optB88-vdW and RPBE are single points on those. optB88-vdW is close kin to rev-vdW-DF2, so their agreement shows little. RPBE has no dispersion, and can leave a molecule unbound on those structures, which acts as a false barrier to its landing, so its kinetics means little for bulky precursors.", "network": "The steps were listed by rule: the loss of each ligand, the scissions of small fragments, chosen transfers of H and of ligands, and the ways to volatile products. A step outside that list may be faster. A metal complex or silane that any of our cycles doses is taken only in the pose in which it lands, even where a step makes it on the face. Some have a form that is lower by 0.2 to about 2 eV, so such a step can be far too slow. No step here joins C* to C2*, which can matter. ", "rates": "Harmonic transition-state theory, on the adsorbates' own modes less a saddle's lowest, with those under 50 cm⁻¹ raised to that, and ideal gases with their full entropy. There's no tunnelling, and equivalent paths count once. Diffusion and a molecule's landing in its adsorbed state are assumed to have no barrier. An atom joins or leaves a solid, with no barrier, as a bare adatom. On a flat face a lone one usually lies well above the solid, so the last ligand may leave more easily at a real step or island. A metal atom can also do so with one of the face's O, as at a kink, and in a further run with one halogen. Either can give etching, which may or may not be real. Where DFT's layers of a compound film's own elements, or of Al or Zn, gather into islands, atoms also pass straight between those and the solids, which can speed etching as well as growth, though a step's values are a lone adatom's. Other atoms first have to leave theirs.", "simulation": "Our own mean-field rate equations, with 15 sites a nm² and nothing fitted to measurements, ran from the clean face for up to 100 cycles. Residues can go on building up for thousands, so even a growth that isn't marked as still changing may later fall, or stop. By-products never return, one with a metal, Si or B but no C or H leaves no faster than its vapour pressure in that functional allows (where it isn't also a reactant, and the calculated solids and 100 Pa of O2 can make it up; RPBE's is often many powers of ten above the others', and can give false etching), and the face keeps its structure. In a cycle, residues stay on top and block the face, and a solid that their chemical potentials favour is only noted. The precursor was also run by itself, on the steps that all its cycles on this face share, and once more with its metal's carbides, nitrides, oxides and phosphides free to grow and one atomic layer of the film within reach. Any carbon of its own can also become graphite, with no barrier, in a third such run, and in no other. In those three its own O, and its N except on a nitride, are crowded as its other fragments are. No other solid has a surface of its own, so the model can miss the growth of an oxide that ends a real window. The cycles ended sooner only where they repeated exactly, or were very slow to integrate. Any others are marked as still changing if their deposit varied by over 5% plus 0.005 atoms a nm² in the last 30, unless they swing. A swing's mean can depend on the time steps. Bare foreign adatoms that are under 1e-20 a site name no solid, unless the face also holds islands of them, or bare carbon chains.", "crowding": "A fragment's binding weakens as in DFT's layers of it, or of one with the same two or more atoms other than H, and steeply beyond the densest, which a small cell can make too sharp for a large ligand. Any other, and NH3, is raised by the layer's spreading pressure times its van der Waals footprint, and if it's volatile by at most its binding. Any attraction in DFT's layers is left out, unless single atoms gather into islands. A gas with a calculated vapour pressure counts as volatile above 1e-4 Pa, a sharp switch that can itself start or stop the growth. Only this cycle's own layers lend their curves, so another cycle on this face may crowd the same fragment differently. A molecule that may lie on top of the layer takes almost no room, so one that evaporates slowly can pile up past a layer. A metal complex's saddle is raised as its reactants are, and any other by the mean of its two sides. There are no hydrogen bonds between unlike species, so NH3 and H2O are hindered too much. In 5678 of our rev-vdW-DF2 calculations of a fragment or a saddle in a layer of another, made after this rule was chosen, the mean rise was 0.52 eV, and 0.80 eV by this rule, whose mean error was 0.50 eV (77% of the rises' mean size). 40% of those layers were of O, CO, Cl or F, and 75% on pure metals. A full layer can jam, since a step's products need their whole size in it, which can give a false lack of growth. Growth can be very sensitive to those sizes: making one residue 7% smaller cut one cycle's a hundredfold, and giving fragments that differ only in H their own sizes, in place of one, moved some onsets by over 200 K, in several functionals alike. The model also assumes that H crowds only H, that bare metal atoms crowd only each other, that a co-reactant's own O, N, halogen, Si, B, Al or Zn species crowd only each other (but for O beside a halide or oxide precursor), and that all the rest crowd each other. In DFT's layers those groups do crowd each other. The assumption stands in for a real layer's defects and for reactions on top of it, so the groups' amounts can add up to more than a real face holds. One further run has a single group."}, "checks_against_measurements": ["This model missed our pass mark against published processes (70% of each outcome right, and temperatures within 50 K, better than guessing their median and 75% in order). So did an earlier version, whose cases guided its changes. It ran at its own doses, on flat faces, and is fitted to no case, but wasn't built blind to any. Growth counted, self-limited or not, at any temperature that the paper tried, unless one foreign solid stayed favoured. The figures are rev-vdW-DF2's. Its new cases are too few for a pass. Of 6 processes that grew the metal, it grew it in 3, but all of those are just old cases with one more dose. In 6 that grew an oxide or a nitride, it grew no metal, but nothing else either. For 7 precursors, its temperatures of decomposition were a mean 219 K from the published ones (42% of the absolute temperature; +162 K with its sign), or 120 K (23%; +40 K) if their carbon can become graphite, against 85 K for guessing their median. Many of the published ones are only upper bounds, and one is disputed. On the old cases, which are no test of the changes, it grew the metal in 19 of the 24 that did (RPBE in 4, and rev-vdW-DF2 in 2 if every adsorbate crowds every other), and wrongly in 3 of the 11 that didn't. It was off by 78 K (16%; +58 K) in 18 lowest reported temperatures of growth, against 47 K for guessing, and by 267 K (50%; +255 K) in 8 of decomposition, or 126 K (24%; +37 K) with graphite, against 86 K. Temperatures outside 50 to 650 °C count as those ends, and without graphite 9 of the 15 precursors didn't decompose below 650 °C. Most of the processes that grew the metal burn the ligands of Ru, Rh or Ir, and none confirms the model's growth from a chloride, or of a silicide or an aluminide.", "The model also missed our pass mark on published processes for Co, Cu, Ni, Pt, W and four nitrides, with no silicide or aluminide among them. They were listed beforehand, but the model was then changed after runs on closely related cycles, and a few weren't calculated. In rev-vdW-DF2 it grew the metal in 13 of 15 that did (7 if every adsorbate crowds every other, and 4 in RPBE), though two of those were only a Cu precursor's own decomposition. The count stayed at 13 until more of nitrogen's steps were added, which made it 14, but that came after these results had been seen, so the gain is no test. It grew the metal in just 2 of 12 more that had been set aside as poorer tests. It grew a conducting nitride in 2 of 10 that did, and only from 450 °C. Of 28 that gave an oxide, another nitride or nothing, it wrongly grew the conductor in 11 (4 with that crowding), and nothing in 14. With O₂ or O₃ as the only co-reactant, all 12 processes of Co, Cu, Ni and W really gave oxides, but it gave the metal in 7. It was off by a mean 122 K (23% of the absolute temperature; +89 K with its sign) in 11 lowest reported temperatures of growth, most of all on the nitrides, against 79 K for guessing their median. In 11 temperatures of decomposition, many only bounds and none on Cu or Ni, it was off by 264 K (51%; +264 K), or 135 K (26%; +84 K) with graphite, against 66 K. Those figures count as 650 °C the 2 that didn't grow below that, and the 7 that didn't decompose (1 with graphite).", "Against the tabulated enthalpies of 26 whole reactions of 12 precursors (halides, carbonyls and RuO₄), for each molecule of precursor, the mean absolute error was 1.57 eV (47% of the mean size) in rev-vdW-DF2, 1.59 (47%) in r²SCAN+rVV10, 1.94 (57%) in optB88-vdW and 1.76 (52%) in RPBE. Every one was too far uphill in every method, so the methods' spread doesn't show this error. VASP repeated three of them in all but RPBE, and was a further 0.05 to 0.36 eV uphill (2% to 13% of the error). In rev-vdW-DF2, 93 differences between them of over 0.3 eV (5.1 on average) were 15% off, and 95% had the right sign. So rev-vdW-DF2 missed our pass mark (0.5 eV and 15%). For 3 that burn two precursors' ligands, the mean absolute error was 5.53 eV (8.9% of the mean size) in rev-vdW-DF2, 4.46 (7.1%) in r²SCAN+rVV10, 5.67 (9.1%) in optB88-vdW and 4.88 (7.8%) in RPBE. So rev-vdW-DF2 missed our pass mark (the same).", "Against 15 barriers of small molecules on Ru, Rh, Ir and NiAl, derived from measurements (three are those of functionals that match molecular beams, one of them RPBE), the mean absolute error was 0.41 eV (46% of the mean size) in rev-vdW-DF2, 0.50 (55%) in r²SCAN+rVV10, 0.35 (39%) in optB88-vdW and 0.16 (18%) in RPBE. On average rev-vdW-DF2 put the 7 from the gas 0.56 eV (77%) too low, the 5 splittings on the surface 0.29 eV (31%) too low and the 3 recombinations 0.28 eV (22%) too high. In rev-vdW-DF2, 29 differences between them of over 0.2 eV (0.87 on average) were 58% off, and 86% had the right sign. So rev-vdW-DF2 missed our pass mark (0.2 eV and 25%, with differences under 50% off and 85% right in sign). RPBE met it. Trends between faces are barely tested. No measured case had a halogen, a precursor or a large ligand, or was on Mo or a silicide.", "Against 9 binding energies of H, O and small molecules on Ru, Rh and Ir, derived from measurements, the mean absolute error was 0.33 eV (29% of the mean size) in rev-vdW-DF2, 0.49 (43%) in r²SCAN+rVV10, 0.33 (29%) in optB88-vdW and 0.29 (25%) in RPBE. In rev-vdW-DF2, all of them were too strong. RPBE's error is mostly that of NH₃ and two alkanes, which it binds too weakly or not at all. In rev-vdW-DF2, 7 differences between them of over 0.2 eV (0.61 on average) were 25% off, and 100% had the right sign. So rev-vdW-DF2 missed our pass mark (0.2 eV and 25%, with differences under 50% off and 85% right in sign). Trends between faces are barely tested. No measured case had a halogen, a precursor or a large ligand, or was on Mo or a compound."], "this_network": {"fragments": 49, "steps": {"with a saddle": 69, "with no saddle on their lowest proposed path": 3, "with an estimated top": 3, "dropped, since a fragment of theirs falls apart by itself": 6}, "layers": 11}, "how_steps_are_given": "Each functional's list is the reaction energy and the barrier (electronic, in eV), and log10 of the rate constant per second at 200, 300 and 400 °C. All are for the bare face, and count from reactants that lie apart, so crowding changes them. A rate is the constant times each reactant's coverage, and a landing's is for one site at its dose's pressure. The bonds and the prefactor are rev-vdW-DF2's, and the prefactor goes with the electronic barrier at 300 °C. The lists of fastest steps rank only scissions, chosen transfers and desorption, and not additions or most other reverse steps, which may be faster.", "cycle": {"simulation": "rev-vdW-DF2's at 400 °C", "outcome": "no growth of Mo, with solid C favoured", "route": "A closed route for one unit of film, which doesn't run at any useful rate. It's pieced together from the commonest steps in any of that simulation's cycles, with a preference for taking up a co-reactant and for ordinary by-products.", "net": {"reaction": "MoCl4(g) + CH3OH(g) → Mo(s) + CO(g) + 4 HCl(g)", "electronic energy, and free energy at 200, 300 and 400 °C with each gas at 1 bar, in eV": {"rev-vdW-DF2": [2.04, -0.15, -0.52, -0.89], "r²SCAN+rVV10": [2.62, 0.43, 0.06, -0.31], "optB88-vdW": [2.28, 0.09, -0.28, -0.66], "RPBE": [2.12, -0.07, -0.44, -0.81]}, "agreement": "The functionals disagree on the sign at 300 °C, where they differ by up to 0.58 eV, or 178% of its mean size.", "by_other_methods": {"about": "Enthalpy at 298 K, partly from measurement. The gases and the solid's free atoms are in each method, in Gaussians, with rev-vdW-DF2's vibrations. The atoms condense by their elements' measured enthalpies of sublimation (CRC Handbook, 2000), and a compound forms from its elements in rev-vdW-DF2. It has no spin–orbit coupling, whose lowering of a heavy atom would put deposition further downhill. No rate or simulation uses it. Against the tabulated enthalpies of 12 reductions of gaseous halides and oxides by H₂, the mean absolute error was 0.46 eV (20% of the mean size) in ωB97M-V, 0.55 (23%) in ωB97M(2) and 0.35 (15%) in CCSD(T). So ωB97M-V missed our pass mark (0.5 eV and 15%). On the 26 reactions by which the slabs' methods were checked, the mean absolute error was 0.72 eV (21% of the mean size) in ωB97M-V, 0.85 (25%) in ωB97M(2) and 0.32 (9.4%) in CCSD(T). On the 3 that burn ligands, the mean absolute error was 1.68 eV (2.7% of the mean size) in ωB97M-V, 1.68 (2.7%) in ωB97M(2) and 0.32 (2.1%) in CCSD(T) (on the 1 that gave a value). No scored case had Rh or Ir.", "enthalpy_at_25_°C_eV": {"CCSD(T)": 0.31, "ωB97M-V": 0.45, "ωB97M(2)": 0.62}}}, "doses": [{"dose": "MoCl4", "sum": "1/3 Mo(s) + MoCl4(g) → 4/3 MoCl3*", "steps": [{"step": "MoCl4(g) → MoCl4*", "rev-vdW-DF2": [-5.66, 0.0, 3.7, 3.7, 3.6], "r²SCAN+rVV10": [-5.83, 0.0, 3.7, 3.7, 3.6], "optB88-vdW": [-5.66, 0.0, 3.7, 3.7, 3.6], "RPBE": [-3.8, 0.0, 3.7, 3.7, 3.6]}, {"step": "MoCl4* → MoCl3* + Cl*", "note": "In DFT further bonds parted beyond its top.", "rev-vdW-DF2": [-2.11, 0.07, 11.5, 11.7, 11.7], "r²SCAN+rVV10": [-2.27, 0.06, 11.6, 11.7, 11.8], "optB88-vdW": [-2.0, 0.1, 11.2, 11.4, 11.5], "RPBE": [-2.28, 0.11, 11.1, 11.3, 11.4], "bonds_at_the_saddle": "Mo–Cl 2.63 Å", "log10_prefactor": 12.3}, {"step": "Mo(s) → Mo*", "times": "1/3", "reaction_energy_eV": {"rev-vdW-DF2": 0.21, "r²SCAN+rVV10": 0.24, "optB88-vdW": 0.19, "RPBE": 0.17}}, {"step": "Mo* + Cl* → MoCl*", "times": "1/3", "rev-vdW-DF2": [-0.15, 0.24, 9.7, 10.1, 10.4], "r²SCAN+rVV10": [-0.15, 0.26, 9.4, 9.9, 10.3], "optB88-vdW": [-0.14, 0.25, 9.5, 10.0, 10.3], "RPBE": [-0.24, 0.27, 9.3, 9.8, 10.2], "bonds_at_the_saddle": "Mo–Cl 3.20 Å", "log10_prefactor": 12.2}, {"step": "MoCl* + Cl* → MoCl2*", "times": "1/3", "rev-vdW-DF2": [0.03, 0.26, 9.4, 9.9, 10.3], "r²SCAN+rVV10": [0.07, 0.3, 9.0, 9.5, 9.9], "optB88-vdW": [0.03, 0.27, 9.3, 9.8, 10.2], "RPBE": [-0.03, 0.3, 9.0, 9.5, 9.9], "bonds_at_the_saddle": "Mo–Cl 3.09 Å", "log10_prefactor": 12.2}, {"step": "MoCl2* + Cl* → MoCl3*", "times": "1/3", "rev-vdW-DF2": [0.18, 0.43, 7.7, 8.5, 9.1], "r²SCAN+rVV10": [0.24, 0.51, 6.8, 7.8, 8.4], "optB88-vdW": [0.18, 0.4, 8.1, 8.8, 9.3], "RPBE": [0.14, 0.32, 8.9, 9.5, 9.9], "bonds_at_the_saddle": "Mo–Cl 3.53 Å", "log10_prefactor": 12.3}]}, {"dose": "CH3OH", "sum": "4/3 MoCl3* + CH3OH(g) → 4/3 Mo(s) + CO(g) + 4 HCl(g)", "steps": [{"step": "MoCl3* → MoCl2* + Cl*", "times": "4/3", "rev-vdW-DF2": [-0.18, 0.25, 10.2, 10.7, 11.0], "r²SCAN+rVV10": [-0.24, 0.28, 9.9, 10.4, 10.7], "optB88-vdW": [-0.18, 0.21, 10.5, 10.9, 11.2], "RPBE": [-0.14, 0.18, 10.9, 11.3, 11.5], "bonds_at_the_saddle": "Mo–Cl 3.53 Å", "log10_prefactor": 12.8}, {"step": "MoCl2* → MoCl* + Cl*", "times": "4/3", "rev-vdW-DF2": [-0.03, 0.23, 10.2, 10.7, 11.0], "r²SCAN+rVV10": [-0.07, 0.24, 10.1, 10.6, 10.9], "optB88-vdW": [-0.03, 0.24, 10.2, 10.6, 10.9], "RPBE": [0.03, 0.34, 9.1, 9.7, 10.2], "bonds_at_the_saddle": "Mo–Cl 3.09 Å", "log10_prefactor": 12.7}, {"step": "CH3OH(g) → CH3OH*", "rev-vdW-DF2": [-0.91, 0.0, 5.2, 5.1, 5.1], "r²SCAN+rVV10": [-1.03, 0.0, 5.2, 5.1, 5.1], "optB88-vdW": [-0.93, 0.0, 5.2, 5.1, 5.1], "RPBE": [-0.39, 0.0, 5.2, 5.1, 4.9]}, {"step": "CH3OH* → CH3O* + H*", "rev-vdW-DF2": [-1.11, 0.43, 10.4, 10.8, 11.2], "r²SCAN+rVV10": [-1.26, 0.49, 9.7, 10.3, 10.7], "optB88-vdW": [-1.16, 0.43, 10.3, 10.8, 11.1], "RPBE": [-0.92, 0.54, 9.2, 9.9, 10.4], "bonds_at_the_saddle": "O–H 1.31 Å", "log10_prefactor": 14.6}, {"step": "CH3O* → HCHO* + H*", "rev-vdW-DF2": [-0.14, 0.64, 7.0, 7.9, 8.6], "r²SCAN+rVV10": [-0.19, 0.67, 6.7, 7.7, 8.3], "optB88-vdW": [-0.09, 0.74, 5.9, 7.0, 7.8], "RPBE": [-0.02, 0.81, 5.3, 6.5, 7.3], "bonds_at_the_saddle": "C–H 1.58 Å", "log10_prefactor": 13.6}, {"step": "HCHO* → HCO* + H*", "rev-vdW-DF2": [0.05, 0.55, 8.8, 9.6, 10.2], "r²SCAN+rVV10": [0.0, 0.57, 8.6, 9.5, 10.1], "optB88-vdW": [0.11, 0.61, 8.3, 9.2, 9.8], "RPBE": [0.05, 0.57, 8.6, 9.5, 10.0], "bonds_at_the_saddle": "C–H 1.63 Å", "log10_prefactor": 14.5}, {"step": "MoCl* → Mo* + Cl*", "times": "4/3", "rev-vdW-DF2": [0.15, 0.39, 8.5, 9.2, 9.7], "r²SCAN+rVV10": [0.15, 0.41, 8.2, 9.0, 9.5], "optB88-vdW": [0.14, 0.39, 8.5, 9.2, 9.7], "RPBE": [0.24, 0.52, 7.1, 8.1, 8.7], "bonds_at_the_saddle": "Mo–Cl 3.20 Å", "log10_prefactor": 12.6}, {"step": "HCO* → CO* + H*", "rev-vdW-DF2": [-0.59, 0.1, 12.9, 12.9, 13.0], "r²SCAN+rVV10": [-0.62, 0.1, 12.9, 12.9, 13.0], "optB88-vdW": [-0.56, 0.15, 12.4, 12.5, 12.6], "RPBE": [-0.56, 0.12, 12.7, 12.8, 12.8], "bonds_at_the_saddle": "C–H 1.41 Å", "log10_prefactor": 13.8}, {"step": "CO* → CO(g)", "rev-vdW-DF2": [2.03, 2.03, -5.0, -1.3, 1.3], "r²SCAN+rVV10": [2.18, 2.18, -6.6, -2.6, 0.1], "optB88-vdW": [1.92, 1.92, -3.8, -0.3, 2.1], "RPBE": [1.42, 1.42, 1.5, 4.0, 5.8], "log10_prefactor": 16.6}, {"step": "Cl* + H* → HCl(g)", "times": "4", "note": "No minimum was found for HCl*, whose pieces stand for it.", "rev-vdW-DF2": [2.69, 2.69, -13.6, -8.6, -5.2], "r²SCAN+rVV10": [3.01, 3.01, -17.0, -11.4, -7.6], "optB88-vdW": [2.73, 2.73, -14.0, -9.0, -5.5], "RPBE": [2.17, 2.17, -8.0, -4.0, -1.3], "log10_prefactor": 15.0}, {"step": "Mo* → Mo(s)", "times": "4/3", "reaction_energy_eV": {"rev-vdW-DF2": -0.21, "r²SCAN+rVV10": -0.24, "optB88-vdW": -0.19, "RPBE": -0.17}}]}]}, "competing_reactions": {"fastest_steps_of_each_reactant_and_ligand": {"MoCl4*": [{"step": "MoCl4* → MoCl2* + 2 Cl*, with no saddle by assumption", "note": "Many starts of MoCl4* fell apart as they relaxed on the learned potential PET-MAD, so the simulation lets it split and rejoin with no saddle, beside any path that has one. DFT didn't test that.", "reaction_energy_eV": {"rev-vdW-DF2": -2.3, "r²SCAN+rVV10": -2.51, "optB88-vdW": -2.18, "RPBE": -2.43}}, {"step": "MoCl4* → MoCl3* + Cl*", "values": "as above"}, {"step": "MoCl4* → MoCl4(g)", "rev-vdW-DF2": [5.66, 5.66, -41.3, -31.0, -23.8], "r²SCAN+rVV10": [5.83, 5.83, -43.1, -32.5, -25.1], "optB88-vdW": [5.66, 5.66, -41.3, -31.0, -23.8], "RPBE": [3.8, 3.8, -21.5, -14.7, -9.9], "log10_prefactor": 18.7}], "CH3OH*": [{"step": "CH3OH* → CH3O* + H*", "values": "as above"}, {"step": "CH3OH* → CH3OH(g)", "rev-vdW-DF2": [0.91, 0.91, 6.9, 8.4, 9.4], "r²SCAN+rVV10": [1.03, 1.03, 5.5, 7.3, 8.5], "optB88-vdW": [0.93, 0.93, 6.6, 8.2, 9.2], "RPBE": [0.39, 0.39, 12.4, 12.9, 13.1], "log10_prefactor": 16.3}, {"step": "CH3OH* → CH2OH* + H*", "rev-vdW-DF2": [-0.33, 0.81, 5.3, 6.5, 7.4], "r²SCAN+rVV10": [-0.47, 0.86, 4.8, 6.1, 7.1], "optB88-vdW": [-0.28, 0.88, 4.6, 5.9, 6.9], "RPBE": [-0.07, 0.92, 4.1, 5.6, 6.6], "bonds_at_the_saddle": "C–H 1.48 Å", "log10_prefactor": 13.7}]}, "the_precursor_alone": {"about": "One dose and purge of the precursor on the clean face at 400 °C, in rev-vdW-DF2's simulation.", "gases_given_off_less_taken_up_per_nm2": {"MoCl4(g)": -2.5}, "left_on_each_nm2": {"MoCl3*": 3.1, "Mo*": 0.97, "Cl*": 0.58}, "one_of_its_routes": "1/3 Mo(s) + MoCl4(g) → 4/3 MoCl3*", "steps": [{"step": "MoCl4(g) → MoCl4*", "values": "as above"}, {"step": "MoCl4* → MoCl2* + 2 Cl*, with no saddle by assumption", "values": "as above"}, {"step": "MoCl2* + Cl* → MoCl3*", "times": "4/3", "values": "as above"}, {"step": "Mo(s) → Mo*", "times": "1/3", "values": "as above"}, {"step": "Mo* + Cl* → MoCl*", "times": "1/3", "values": "as above"}, {"step": "MoCl* + Cl* → MoCl2*", "times": "1/3", "values": "as above"}]}, "by_thermodynamics": {"about": "Each reactant's most favourable overall reaction by itself or with the film, whatever its rate, among the calculated solids and this network's gases, by rev-vdW-DF2's free energy at 300 °C.", "MoCl4": {"reaction": "Mo(s) + MoCl4(g) → 2 MoCl2(s)", "electronic energy, and free energy at 200, 300 and 400 °C with each gas at 1 bar, in eV": {"rev-vdW-DF2": [-2.56, -1.34, -1.11, -0.87], "r²SCAN+rVV10": [-2.52, -1.3, -1.07, -0.83], "optB88-vdW": [-2.7, -1.48, -1.25, -1.01], "RPBE": [-1.09, 0.12, 0.36, 0.59]}, "agreement": "The functionals disagree on the sign at 300 °C, where they differ by up to 1.61 eV, or 170% of its mean size."}, "CH3OH": {"reaction": "5/2 Mo(s) + CH3OH(g) → Mo2C(s) + 1/2 MoO2(s) + 2 H2(g)", "electronic energy, and free energy at 200, 300 and 400 °C with each gas at 1 bar, in eV": {"rev-vdW-DF2": [-1.41, -2.13, -2.19, -2.26], "r²SCAN+rVV10": [-1.32, -2.03, -2.09, -2.16], "optB88-vdW": [-1.53, -2.25, -2.31, -2.38], "RPBE": [-0.63, -1.35, -1.41, -1.48]}, "agreement": "The functionals agree on the sign at 300 °C, where they differ by up to 0.90 eV, or 45% of its mean size."}}, "decomposition_in_the_gas": {"method": "Single points in Gaussian bases in our DFT code, on PBE0-D3(BJ) structures, for the single steps that a search with the learned potential OrbMol-v2 found likeliest. Saddles have transition-state theory's rates, and bonds that break without one a ceiling, from rejoining at every collision. The rates are for 10 Pa of the vapour in 100 Pa of N2, and are forward ones alone, so less is lost where the products rejoin. Surfaces, chains and routes of several steps aren't counted, and can be far faster. Against 5 measured rates of silanes' and aluminium alkyls' eliminations at high pressure, the rates were off by a mean factor of 18.1 in ωB97M-V, 19.8 in PBE0-D3(BJ) and 86.0 in r²SCAN-D4. As free-energy barriers, in ωB97M-V, 8 differences between them of over 0.2 eV (0.68 on average) were 29% off, and 100% had the right sign. So ωB97M-V missed our pass mark (tenfold, with differences under 50% off and 85% right in sign). No transition metal's rate was checked, nor the slowing at low pressure. These rates aren't in the simulation.", "MoCl4": {"fastest_at_400_°C": "MoCl4 → MoCl3 + Cl", "log10 of a ceiling on the calculated channels' forward rate per second at 200, 300 and 400 °C": {"ωB97M-V": [-19.1, -13.3, -9.4], "PBE0-D3(BJ)": [-20.2, -14.2, -10.2], "r²SCAN-D4": [-22.6, -16.1, -11.7], "ωB97M(2)": [-20.0, -14.1, -10.0], "CCSD(T)": [-18.8, -13.1, -9.2]}}, "CH3OH": {"fastest_at_400_°C": "CH3OH → CH3 + OH", "log10 of a ceiling on the calculated channels' forward rate per second at 200, 300 and 400 °C": {"ωB97M-V": [-27.2, -20.1, -15.0], "PBE0-D3(BJ)": [-26.3, -19.3, -14.4], "r²SCAN-D4": [-24.5, -17.9, -13.2], "ωB97M(2)": [-27.5, -20.3, -15.2], "CCSD(T)": [-26.8, -19.7, -14.8]}}}}, "simulated_growth": {"about": "Simulated every 25 °C. Growth is the metal's atoms a nm² in the last cycle, and counts from 0.15. It's unlimited, as in chemical vapour deposition, if it's over 30 or if a dose of the precursor by itself still deposits over a quarter as much after 200 to 1,900 s of it, on the shared steps, which lack any traps or routes that this cycle's add. That deposit may then still be changing, by tenfold or more. What one reactant deposits otherwise is named at about that share, and etching is a net loss of the metal. Such rates assume an endless supply of gas. Self-limited growth needn't be saturated, since the cycle may clear the residues that stop a reactant by itself. A window is where growth is self-limited, the metal's share of the deposit is within 9 at.% of the film's, the precursor doesn't go on depositing with its residues, and no foreign solid is named. One is named only if it's favoured at the end of every dose (in unlimited growth, of the precursor's), among the elements and the incomplete set of compounds, nearly all binary, that were calculated. The face also has to hold over one atom a nm² of each of its foreign elements, even if only in whole ligands, so a solid may be favoured within a window too. Of several, the one that gains most for each of its atoms is named, though another may be more stable. All four functionals put every checked deposition from a halide, a carbonyl or RuO4 too far uphill, by about half of its enthalpy's mean size, so a lack of growth, or etching, may be false even where they agree.", "doubt": "Up to 400 °C the film is etched as MoCl3 in only some functionals (325 to 400 °C in RPBE), so that may be their error. At 325 °C that gas's vapour pressure is about 1e-6 Pa in rev-vdW-DF2, 1e-6 Pa in r²SCAN+rVV10, 1e-7 Pa in optB88-vdW and 1e7 Pa in RPBE.", "rev-vdW-DF2": {"outcomes": {"50 to 200 °C": "no growth of Mo, with solid MoCl2 favoured", "225 to 250 °C": "no growth of Mo", "275 to 300 °C": "no growth of Mo, with solid MoC favoured", "325 to 425 °C": "no growth of Mo, with solid C favoured", "450 to 500 °C": "no growth of Mo, with solid MoC favoured", "525 to 650 °C": "etching, with solid MoC favoured"}, "°C": [100, 150, 200, 250, 300, 350, 400], "Mo in a cycle": [0, 0, 0, 0.062, 0.015, 0.01, 0.008], "Mo from the precursor alone": [0, 0, 0, -0.037, 0, 0, 0], "still_changing_in_the_last_cycle": "300 °C", "earlier_cycles_that_did_grow_where_the_last_doesn't,_if_ten_or_more": {"325 °C": 12}, "at_400_°C_where_the_cycles_give_no_growth": {"left_on_each_nm2": {"C2*": 5.8, "Mo*": 0.97}}}, "r²SCAN+rVV10": {"outcomes": {"50 to 200 °C": "no growth of Mo, with solid MoCl2 favoured", "225 to 300 °C": "no growth of Mo", "325 to 375 °C": "no growth of Mo, with solid MoC favoured", "400 to 450 °C": "no growth of Mo, with solid C favoured", "475 to 650 °C": "etching, with solid MoC favoured"}, "°C": [100, 150, 200, 250, 300, 350, 400], "Mo in a cycle": [0, 0, 0, 0.037, 0.054, 0.022, -0.01], "Mo from the precursor alone": [0, 0, 0, -0.0061, -0.23, -0.005, -0.021], "still_changing_in_the_last_cycle": "350 °C", "earlier_cycles_that_did_grow_where_the_last_doesn't,_if_ten_or_more": {"375 °C": 11, "400 °C": 10}, "at_400_°C_where_the_cycles_give_no_growth": {"left_on_each_nm2": {"C2*": 5.8, "Mo*": 0.56}}}, "optB88-vdW": {"outcomes": {"50 to 200 °C": "no growth of Mo, with solid MoCl2 favoured", "225 to 250 °C": "no growth of Mo", "275 to 300 °C": "no growth of Mo, with solid MoC favoured", "325 to 475 °C": "no growth of Mo, with solid C favoured", "500 to 525 °C": "etching, with solid C favoured", "550 to 650 °C": "etching, with solid MoC favoured"}, "°C": [100, 150, 200, 250, 300, 350, 400], "Mo in a cycle": [0, 0, 0, 0.035, 0.057, 0.014, 0], "Mo from the precursor alone": [0, 0, 0, -0.079, -0.026, 0, -0.013], "still_changing_in_the_last_cycle": "300 °C", "at_400_°C_where_the_cycles_give_no_growth": {"left_on_each_nm2": {"C2*": 5.8, "Mo*": 1.2}}}, "RPBE": {"outcomes": {"50 to 75 °C": "no growth of Mo, with solid MoCl2 favoured", "100 to 300 °C": "no growth of Mo", "325 to 400 °C": "etching", "425 to 650 °C": "etching, with solid Mo2C favoured"}, "°C": [100, 150, 200, 250, 300, 350, 400], "Mo in a cycle": [0, 0, 0, 0, -0.074, -0.51, -2.1], "Mo from the precursor alone": [0, -0.092, 0, 0, -0.077, -0.53, -2.3], "at_300_°C_where_the_cycles_give_no_growth": {"left_on_each_nm2": {"MoCl3*": 3.2, "Mo*": 1.1, "Cl*": 0.12}}}, "rev-vdW-DF2, if every adsorbate crowds every other": {"50 to 225 °C": "no growth of Mo, with solid MoCl2 favoured", "250 to 300 °C": "no growth of Mo", "325 to 350 °C": "no growth of Mo, with solid C favoured", "375 to 450 °C": "no growth of Mo", "475 to 500 °C": "no growth of Mo, with solid MoC favoured", "525 to 650 °C": "etching, with solid MoC favoured"}, "rev-vdW-DF2, if a metal atom can join or leave the film with one halogen, as at a kink": {"50 to 175 °C": "no growth of Mo, with solid MoCl2 favoured", "200 to 250 °C": "no growth of Mo", "275 to 300 °C": "no growth of Mo, with solid MoC favoured", "325 to 425 °C": "no growth of Mo, with solid C favoured", "450 to 500 °C": "no growth of Mo, with solid MoC favoured", "525 to 650 °C": "etching, with solid MoC favoured"}}, "one_simulated_cycle": {"about": "Cycle 100 of rev-vdW-DF2's simulation at 400 °C, on each nm². Only the largest amounts are given.", "doses": [{"dose": "MoCl4", "gases_given_off_less_taken_up": {"MoCl4(g)": -0.022, "MoCl3(g)": 0.014}, "left_after_its_purge": {"C2*": 5.8, "Mo*": 0.97}}, {"dose": "CH3OH", "gases_given_off_less_taken_up": {"H2(g)": 140, "CH3OH(g)": -70, "CO(g)": 65, "HCHO(g)": 4.9, "HCl(g)": 0.046}, "left_after_its_purge": {"C2*": 5.8, "Mo*": 0.97}}]}, "simulated_window_up_to_400_°C": {"rev-vdW-DF2": "none", "r²SCAN+rVV10": "none", "optB88-vdW": "none", "RPBE": "none", "agreement": "No functional has one.", "rev-vdW-DF2, if every adsorbate crowds every other": "none", "rev-vdW-DF2, if a metal atom can join or leave the film with one halogen, as at a kink": "none"}}